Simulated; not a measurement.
{"step": "Al(acac)(CH3)2* → Al(CH3)2* + acac*", "abbreviations": {"acac": "acetylacetonate, C5H7O2"}, "face": "Pt(111)", "about": "Part of a network of reactions for the thermal atomic layer deposition of Pt on itself. The slab was cut from the crystal at rev-vdW-DF2's lattice (a = 3.954 Å), and is 6.8 Å thick, with its lowest 50% of atoms held. In rev-vdW-DF2's tests of this slab with Cl, CO and an adatom, a finer k-mesh than the energies' moved an energy of adsorption by up to 0.02 eV (1.5%), a wider cell (where the site was the same) by 0.03 eV (1.7%), and more held layers by 0.04 eV (2.7%), where the percentages are of those energies' mean size.", "method": "Plane-wave PAW DFT in our DFT code. rev-vdW-DF2 made the structures and vibrations, from starts that learned potentials proposed, and r²SCAN+rVV10, optB88-vdW and RPBE are single points on those structures. optB88-vdW is close kin to rev-vdW-DF2, so their agreement shows little, and RPBE has no dispersion, so it binds large fragments too weakly. A star marks what is adsorbed. Each fragment is alone in its cell on a clean face, where a film that grows is crowded and rough. Energies are electronic, with no zero-point energy unless they say so. The slab is Pt100, with its lowest 50 atoms held, in a cell of 1.69 nm² by 25 Å, with a dipole correction. Its k-mesh is 2×2 shifted for structures and 2×2 shifted for energies, which are extrapolated from a Gaussian smearing of 0.2 eV. Each energy had a search for lower electronic states. rev-vdW-DF2's also tested for a magnet, and the other methods have spin only where it found one. Wavenumbers are with the slab held still, so by the reduced mass the stretch of a bond to one of its atoms is too low, by up to about half where that atom is much the lighter. Reactants and products are each at their lowest found, and apart, from runs that aren't among those timed here. Free molecules and solids were relaxed in rev-vdW-DF2 too, in cells and meshes of their own, and each method has one cutoff for them and the slab. Atoms count as bonded within 1.22 times the sum of their covalent radii plus 0.1 Å, and hollows of different stacking aren't told apart.", "search": "The learned potential PET-MAD began 32 scans, and refined the lowest, which it also tried at 24 other places. Another learned potential climbed from 32 copies of the lowest tops. DFT tried 3 of the lowest paths, and a lower one may exist. Moves between sites and conformers are taken to be faster than the step. One calculator jumped between all these structures, which is the likely cause of any warning on its trajectory's energy.", "known_errors": ["Against 15 barriers of small molecules on Ru, Rh, Ir and NiAl, derived from measurements (three are those of functionals that match molecular beams, one of them RPBE), the mean absolute error was 0.41 eV (46% of the mean size) in rev-vdW-DF2, 0.50 (55%) in r²SCAN+rVV10, 0.35 (39%) in optB88-vdW and 0.16 (18%) in RPBE. On average rev-vdW-DF2 put the 7 from the gas 0.56 eV (77%) too low, the 5 splittings on the surface 0.29 eV (31%) too low and the 3 recombinations 0.28 eV (22%) too high. In rev-vdW-DF2, 29 differences between them of over 0.2 eV (0.87 on average) were 58% off, and 86% had the right sign. So rev-vdW-DF2 missed our pass mark (0.2 eV and 25%, with differences under 50% off and 85% right in sign). RPBE met it. Trends between faces are barely tested. No measured case had a halogen, a precursor or a large ligand, or was on Mo or a silicide.", "In all 26 whole reactions that were checked against tabulated enthalpies (of metal halides, carbonyls and RuO₄), all four methods put the way from the gaseous precursor to the film too far uphill, by a mean 1.6 to 1.9 eV a molecule (47% to 57% of the mean size). Their spread doesn't show this error, and how it's shared among the steps is unknown.", "A random 162 steps were searched again on PET-MAD alone, about three times as hard and from another seed. In rev-vdW-DF2 its top was over 0.1 eV lower (about 14% of a typical barrier) in 24, and that much higher in 11. Only 10 of the lower ones were converged saddles that lead to the products, and those were at most 0.5 eV lower.", "As a test of the program alone, VASP made r²SCAN+rVV10 single points on the same structures for 1099 steps of smaller fragments without spin. Its barriers differed from our DFT code's by a mean 0.004 eV (0.6% of their mean size), and by at most 0.03."], "outcome": "The top is a saddle that was converged on DFT's forces, with a negative curvature along its mode. DFT relaxations from its two sides gave the structures before and after it. Those could stop at 0.05 eV/Å, so either may be a shelf and no true minimum.", "top_above_the_reactants_eV": {"rev-vdW-DF2": 0.7, "r²SCAN+rVV10": 0.75, "optB88-vdW": 0.68, "RPBE": 0.43, "range": "0.32 eV, 50% of their mean size (0.07 eV without RPBE)"}, "top_above_the_free_molecule_eV": {"rev-vdW-DF2": -1.04, "r²SCAN+rVV10": -1.57, "optB88-vdW": -1.04, "RPBE": 1.06, "range": "2.63 eV, 223% of their mean size (0.53 eV without RPBE)", "signs": "differ, but only by RPBE's"}, "rates": {"about": "By transition-state theory, at kT/h over the highest in free energy of the top and the two sides, with no tunnelling, diffusion or count of equivalent paths. Where two fragments meet, a constant is per site, and is to be multiplied by both coverages. The adsorbate's atoms vibrate harmonically on a rigid slab, with imaginary modes and those under 50 cm⁻¹ raised to that, which understates the entropy of what is loosely bound.", "°C": [200, 300, 400], "forward": {"rev-vdW-DF2_zero_point_change_to_the_top_eV": -0.03, "rev-vdW-DF2_prefactor_over_the_top_at_300_°C_per_s": "1.2e+14", "log10_rate_constant_per_s": {"rev-vdW-DF2": [6.9, 8.2, 9.2], "r²SCAN+rVV10": [6.3, 7.8, 8.8], "optB88-vdW": [7.1, 8.4, 9.3], "RPBE": [9.7, 10.6, 11.2], "range": [3.4, 2.8, 2.4], "range_without_RPBE": [0.8, 0.6, 0.5]}}, "from_the_gas": {"about": "Of an ideal gas that is trapped at every collision, and then either leaves or takes this step, on 15 sites a nm².", "collisions_per_site_and_s_at_10_Pa": [6500.0, 5900.0, 5400.0], "log10_chance_per_collision": {"rev-vdW-DF2": [0.0, 0.0, 0.0], "r²SCAN+rVV10": [0.0, 0.0, 0.0], "optB88-vdW": [0.0, 0.0, 0.0], "RPBE": [-17.4, -15.3, -13.8], "range": [17.4, 15.3, 13.8], "range_without_RPBE": [0.0, 0.0, 0.0]}}}, "in_rev-vdW-DF2": {"apart": {"Al(acac)(CH3)2*": "Al to 3 Pt; C to 1 Pt (×3); O to 1 Pt", "acac*": "O to 1 Pt (×2); C to 1 Pt (×2)"}, "along_the_path": {"before": {"eV_against_the_top_on_the_structures_mesh": -0.51, "parting_Al1–O23_Å": 1.85, "bonded": "Al to 2 Pt; C to 1 Pt (×2); O to 1 Pt"}, "top": {"eV_against_the_top_on_the_structures_mesh": 0.0, "parting_Al1–O23_Å": 3.56, "bonded": "Al to 3 Pt; C to 1 Pt (×2); O to 1 Pt"}, "after": {"eV_against_the_top_on_the_structures_mesh": -0.19, "parting_Al1–O23_Å": 4.17, "bonded": "Al to 3 Pt; C to 1 Pt (×3); O to 1 Pt (×2)"}}, "at_the_top": {"bonds_to_the_slab_Å": {"Al1–Pt(s)": [2.41, 2.43, 2.62], "C6–Pt(s)": [2.11], "O15–Pt(s)": [2.21], "C16–Pt(s)": [2.12]}, "own_bonds_Å": {"Al1–C2": 1.95, "C10–C14": 1.5, "C14–O15": 1.25, "C14–C16": 1.49, "C16–C18": 1.52, "C18–C19": 1.51, "C18–O23": 1.24}, "bader_charge_e": 1.17, "bader_charges_e": {"Al1": 2.13, "C2": -0.72, "C6": -0.19, "C10": -0.0, "C14": 0.85, "O15": -1.05, "C16": -0.1, "C18": 0.92, "C19": -0.01, "O23": -1.12}, "work_function_eV": {"clean": 5.94, "with_it": 4.83}, "d_band_centre_of_the_bonded_atoms_when_clean_eV": -2.17, "largest_move_of_a_slab_atom_Å": 0.31, "wavenumbers_cm-1": "58i 50 69 76 76 87 97 99 112 114 126 132 149 178 190 200 203 219 271 277 366 459 466 482 539 580 639 641 650 667 751 755 791 902 915 943 963 994 1020 1151 1162 1163 1194 1288 1328 1332 1379 1394 1395 1396 1399 1410 1414 1423 1510 1563 2916 2919 2932 2937 2970 2985 2988 3001 3020 3022 3024 3057 3059", "structure_Å": "Al1 0.00 0.00 1.92; C2 0.41 -0.14 3.82; H3 1.40 -0.61 3.94; H4 0.43 0.86 4.29; H5 -0.32 -0.76 4.35; C6 -2.29 1.19 2.34; H7 -2.38 0.23 2.85; H8 -1.57 1.86 2.84; H9 -3.27 1.68 2.37; C10 4.55 3.65 3.70; H11 3.95 3.39 4.59; H12 5.39 4.29 3.97; H13 4.94 2.69 3.29; C14 3.70 4.29 2.65; O15 4.03 5.42 2.22; C16 2.47 3.57 2.22; H17 2.48 2.53 2.57; C18 1.15 4.18 2.65; C19 1.11 5.53 3.31; H20 0.07 5.89 3.35; H21 1.49 5.43 4.34; H22 1.75 6.27 2.80; O23 0.12 3.49 2.58; Pt(s) -0.36 -1.52 0.07; Pt(s) -1.81 0.96 0.30; Pt(s) 1.10 0.98 0.02; Pt(s) 3.84 5.82 0.06; Pt(s) 2.46 3.39 0.11"}}, "notes": ["Al(CH3)2* has no energy, as it relaxed to Al(CH3)* + CH3*.", "Whatever has over nine atoms other than H is in a wider cell than the rest. Each energy is taken against its own cell's clean slab.", "Past the top further bonds part, to give Al(CH3)* + acac* + CH3*, so the path doesn't end at the equation's products, and any backward rate follows only from detailed balance.", "In RPBE the reactant lies above the free molecule at this structure, so that method's rates here mean little.", "No barrier was sought between the gas and its adsorbed state."], "run_times": ["a search for a fragment's poses with the learned potential PET-MAD (123 atoms): 1,896 s on 16 vCPUs (AMD EPYC).", "a search for a step's saddles with the learned potential PET-MAD (123 atoms): 3,855 s on 16 vCPUs (Intel Xeon).", "rev-vdW-DF2 search for a saddle and its ends in our DFT code, with the learned potential PET-MAD choosing the steps, 2 runs (123 atoms): 1,534 to 3,838 s each on 16 vCPUs (AMD EPYC, Intel Xeon).", "rev-vdW-DF2 relaxation of a slab in our DFT code (100 atoms): 124 s on 16 vCPUs (Intel Xeon).", "rev-vdW-DF2 single point on a slab in our DFT code, with a search for lower electronic states, 3 runs (100 to 123 atoms): 39 to 958 s each on 16 vCPUs (AMD EPYC).", "r²SCAN+rVV10 single point on a slab in our DFT code, with a search for lower electronic states, 2 runs (100 to 123 atoms): 258 to 429 s each on 16 vCPUs (AMD EPYC, Intel Xeon).", "optB88-vdW single point on a slab in our DFT code, with a search for lower electronic states, 2 runs (100 to 123 atoms): 83 to 199 s each on 16 vCPUs (AMD EPYC, Intel Xeon).", "RPBE single point on a slab in our DFT code, with a search for lower electronic states, 2 runs (100 to 123 atoms): 162 to 174 s each on 16 vCPUs (Intel Xeon).", "searches for saddles and their ends with a learned potential, and not DFT (123 atoms): 12 s on one shared H100.", "rev-vdW-DF2 force constants of an adsorbate by finite differences in our DFT code, 4 runs (123 atoms): 1,389 to 2,113 s each on 16 vCPUs (AMD EPYC, Intel Xeon)."]}